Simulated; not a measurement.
{"formula": "Mg3Au2Zn", "space_group": "Cmmm", "property": "relaxed structure and formation energy", "method": {"name": "r²SCAN", "program": "dft", "known_error": "On alloys and other crystals with few anions or none in our tests, it missed measured formation enthalpies by 0.05 eV per atom and volumes by 1.5% on average. Its competing phases and elements may have used any of our builds. Put on one zero, their energies agreed within 0.13 meV per atom in nine of ten, but about one magnetic run in fifty ended in another state."}, "notes": ["A learned potential took the relaxation's first steps, and DFT finished it. No distortion of lower symmetry was looked for, except any that an order of spins or orbitals brings, so the crystal may be unstable against one.", "The values with spin–orbit coupling rest on a further run, with no atom moved. All the others leave it out.", "The hull is built from a list of measured and predicted phases of these elements, in the same method. Most of those were relaxed by a learned potential and then loosely by DFT, which in a few left the potential's cell as it was.", "In our tests the cohesive energies of 22 transition metals missed by 0.4 eV per atom on average, and a compound carries its elements' errors in proportion.", "The states at the Fermi level are averaged over about 0.1 eV.", "A label such as Mg1 counts that element's sites, in the structure's order.", "The formation energy is relative to hcp Mg, fcc Au and hcp Zn.", "Our list of phases has no other structure of this formula, so none was compared."], "values": {"formation_energy_eV_per_atom": -0.449, "energy_above_hull_meV_per_atom": 28, "cohesive_energy_eV_per_atom": 2.69, "band_gap_eV": 0.0, "states_at_fermi_level_per_eV_per_atom": 0.27, "unenhanced_sommerfeld_coefficient_mJ_per_K2_per_mol_of_atoms": 0.64, "density_g_per_cm3": 8.45, "volume_Å3_per_atom": 17.43, "magnetic_order": "none", "formation_energy_with_spin_orbit_eV_per_atom": -0.457, "band_gap_with_spin_orbit_eV": 0.0, "states_at_fermi_level_with_spin_orbit_per_eV_per_atom": 0.27, "dimensions_of_bonding": 3, "is_polar": false, "nearest_neighbours_Å": {"Mg–Au": 2.77, "Mg–Zn": 2.83}, "neighbours": {"Mg1": "4 Au at 2.77 Å, 4 Zn at 2.83 Å and 6 Mg (4 at 3.27 and 2 at 3.33 Å)", "Mg2": "6 Au (4 at 2.83 and 2 at 2.85 Å), 2 Zn at 2.87 Å and 6 Mg (2 at 3.16, 2 at 3.27 and 2 at 3.33 Å)", "Au": "8 Mg (2 at 2.77, 4 at 2.83 and 2 at 2.85 Å) and 2 Zn at 3.18 Å", "Zn": "8 Mg (4 at 2.83 and 4 at 2.87 Å), 4 Au at 3.18 Å and 2 Zn at 3.33 Å"}, "shortest_distances_of_other_pairs_Å": {"Au–Au": 3.33}, "lowest_mixture_of_other_formulas": [{"formula": "Mg5Au3", "space_group": "I4/mcm", "share_of_atoms": 0.444, "formation_energy_eV_per_atom": -0.542, "structure_is_from": "Alexandria"}, {"formula": "Mg2AuZn3", "space_group": "R-3m", "share_of_atoms": 0.333, "formation_energy_eV_per_atom": -0.299, "structure_is_by_analogy": true}, {"formula": "MgAu", "space_group": "Pm-3m", "share_of_atoms": 0.222, "formation_energy_eV_per_atom": -0.61, "structure_is_from": "the Materials Project"}], "energy_above_that_mixture_meV_per_atom": 28}, "structure": {"cell": {"a": 4.569, "b": 13.733, "c": 3.334}, "sites": [["Mg", "2a", 0, 0, 0], ["Mg", "4i", 0, 0.3295, 0], ["Au", "4j", 0, 0.1612, 0.5], ["Zn", "2c", 0.5, 0, 0.5]], "relaxed_in": "r²SCAN", "before_relaxation": {"source": "a calculated one from the Alexandria database", "space_group": "Cmmm", "cell": {"a": 4.629, "b": 14.03, "c": 3.324}, "sites": [["Mg", "2a", 0, 0, 0], ["Mg", "4i", 0, 0.3283, 0], ["Au", "4j", 0, 0.1603, 0.5], ["Zn", "2c", 0.5, 0, 0.5]]}}, "notes_on_the_results": {"notes": ["The relaxed crystal is itself among the listed phases, one from Alexandria.", "No lower state came from starting with parallel spins."]}, "run_times": {"relaxation_and_ground_state": ["The learned potential PET-MAD, first guess at the structure, which DFT may not use (6 atoms): 16 s on 4 vCPUs (Intel Xeon).", "r²SCAN single point, 5 runs (6 atoms): from 6 s (105 k-points, spin-polarised) to 13 s (864 k-points) on 4 vCPUs (Intel Xeon 6975P-C), summing to 40 s.", "r²SCAN relaxation (6 atoms, 336 k-points, 5 steps): 11 s on 4 vCPUs (Intel Xeon 6975P-C).", "r²SCAN single point with band energies (6 atoms, 384 k-points, bands at 318 k-points): 20 s on 4 vCPUs (Intel Xeon 6975P-C).", "r²SCAN single point with density of states (6 atoms, 243 k-points, 1,944-point k-mesh for the density of states): 19 s on 4 vCPUs (Intel Xeon Platinum 8124M).", "r²SCAN+SOC single point with density of states (6 atoms, 243 k-points, 1,944-point k-mesh for the density of states): 87 s on 4 vCPUs (Intel Xeon Platinum 8375C).", "Together these used 13 vCPU-minutes."]}}